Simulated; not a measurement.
{"fragment": "CH3N(CH2)CH2", "formula": "C3H7N", "face": "Al₃Sc(111)", "about": "Part of a network of reactions for the thermal atomic layer deposition of Al3Sc on itself. The slab was cut from the crystal at rev-vdW-DF2's lattice (a = 4.094 Å), and is 7.3 Å thick, with its lowest 50% of atoms held and Al and Sc outermost. In rev-vdW-DF2 it had the lowest surface energy of 9 endings of 5 low-index faces that aren't polar, each in its smallest cell, at chemical potentials midway between those of the film's equilibria with its two neighbouring solids. In rev-vdW-DF2's tests of this slab with Cl, CO and an adatom, a finer k-mesh than the energies' moved an energy of adsorption by up to 0.03 eV (2.3%), a wider cell (where the site was the same) by 0.04 eV (2.8%), and more held layers by 0.11 eV (7.6%), where the percentages are of those energies' mean size.", "method": "Plane-wave PAW DFT. rev-vdW-DF2 made the structures and vibrations, from starts that learned potentials proposed, and r²SCAN+rVV10, optB88-vdW and RPBE are single points on those structures. optB88-vdW is close kin to rev-vdW-DF2, so their agreement shows little, and RPBE has no dispersion, so it binds large fragments too weakly. A star marks what is adsorbed. Each fragment is alone in its cell on a clean face, where a film that grows is crowded and rough. Energies are electronic, with no zero-point energy unless they say so. The slab is Al48Sc16, with its lowest 32 atoms held, in a cell of 1.16 nm² by 25 Å, with a dipole correction. Its k-mesh is 2×2 shifted for structures and 3×3 shifted for energies, which are extrapolated from a Gaussian smearing of 0.2 eV. Each energy had a search for lower electronic states. rev-vdW-DF2's also tested for a magnet, and the other methods have spin only where it found one. Free molecules and solids were relaxed in rev-vdW-DF2 too, in cells and meshes of their own, and each method has one cutoff for them and the slab. Atoms count as bonded within 1.22 times the sum of their covalent radii plus 0.1 Å, and hollows of different stacking aren't told apart. Wavenumbers are with the slab held still, so by the reduced mass the stretch of a bond to one of its atoms is too low, by up to about half where that atom is much the lighter.", "search": "The learned potential PET-MAD relaxed 112 starts, which were made by docking it at random sites. It then tried 64 changes to the lowest. Another learned potential relaxed 144 more starts. DFT relaxed 4 of the proposed structures.", "known_errors": ["Against 9 binding energies of H, O and small molecules on Ru, Rh and Ir, derived from measurements, the mean absolute error was 0.33 eV (29% of the mean size) in rev-vdW-DF2, 0.49 (43%) in r²SCAN+rVV10, 0.33 (29%) in optB88-vdW and 0.29 (25%) in RPBE. In rev-vdW-DF2, all of them were too strong. RPBE's error is mostly that of NH₃ and two alkanes, which it binds too weakly or not at all. In rev-vdW-DF2, 7 differences between them of over 0.2 eV (0.61 on average) were 25% off, and 100% had the right sign. So rev-vdW-DF2 missed our pass mark (0.2 eV and 25%, with differences under 50% off and 85% right in sign). Trends between faces are barely tested. No measured case had a halogen, a precursor or a large ligand, or was on Mo or a compound.", "A random 75 early fragments were searched again, about three times as hard and from another seed. In rev-vdW-DF2 that found a state over 0.1 eV lower (3% of a mean formation energy) in 6 of them, by at most 0.8 eV. The larger ones among them had had about 50 to 65 starts on PET-MAD, where later ones have 112."], "formation_energy_eV": {"reaction": "3 CH4(g) + NH3(g) → CH3N(CH2)CH2* + 4 H2(g)", "rev-vdW-DF2": 2.34, "r²SCAN+rVV10": 2.67, "optB88-vdW": 2.28, "RPBE": 3.85, "range": "1.57 eV, 56% of their mean size (0.39 eV without RPBE)", "signs": "agree"}, "in_rev-vdW-DF2": {"bonded": "C to 1 Al and 1 Sc (×2); N to 1 Sc", "bonds_to_the_slab_Å": {"C1–Al(s)": [2.16], "C1–Sc(s)": [2.6], "N4–Sc(s)": [2.17], "C5–Al(s)": [2.16], "C5–Sc(s)": [2.6]}, "own_bonds_Å": {"C1–N4": 1.47, "N4–C5": 1.47, "N4–C8": 1.47}, "bader_charge_e": -1.33, "bader_charges_e": {"C1": -0.33, "N4": -1.06, "C5": -0.33, "C8": 0.33}, "work_function_eV": {"clean": 4.43, "with_it": 3.79}, "d_band_centre_of_the_bonded_atoms_when_clean_eV": 1.95, "largest_move_of_a_slab_atom_Å": 0.24, "wavenumbers_cm-1": "104 114 140 186 242 296 304 446 486 525 617 670 813 966 1063 1063 1081 1115 1159 1222 1248 1386 1390 1424 1434 1439 2831 2833 2899 2981 2982 2992 3027", "poses_and_their_eV_above_it_on_the_structures_mesh": [["C to 1 Al and 1 Sc (×2); N to 1 Sc", 0.0], ["C to 1 Al and 1 Sc (×2); N to 1 Sc", 0.12], ["C to 1 Al and 1 Sc (×2); N to 1 Sc", 0.17], ["C to 1 Al and 1 Sc (×2); N to 1 Al", 0.3]], "structure_Å": "C1 0.00 0.00 1.86; H2 0.78 -0.54 2.44; H3 -0.01 1.04 2.20; N4 -1.31 -0.62 2.11; C5 -1.19 -2.06 1.86; H6 -2.10 -2.57 2.20; H7 -0.33 -2.46 2.44; C8 -1.96 -0.24 3.36; H9 -2.07 0.85 3.40; H10 -1.36 -0.58 4.23; H11 -2.96 -0.70 3.40; Sc(s) -1.80 -0.33 0.01; Al(s) 1.08 -0.24 0.01; Al(s) -0.44 -2.87 0.00"}, "run_times": ["a search for a fragment's poses with the learned potential PET-MAD (75 atoms): 546 s on 16 vCPUs (AMD EPYC).", "relaxations with a learned potential, and not DFT (75 atoms): 22 s on one shared H100.", "rev-vdW-DF2 relaxation of a slab, 5 runs (64 to 75 atoms): 17 to 94 s each on 16 vCPUs (AMD EPYC).", "rev-vdW-DF2 single point on a slab, with a search for lower electronic states, 3 runs (64 to 75 atoms): 14 to 211 s each on 16 vCPUs (AMD EPYC).", "r²SCAN+rVV10 single point on a slab, with a search for lower electronic states, 2 runs (64 to 75 atoms): 59 to 132 s each on 16 vCPUs (AMD EPYC).", "optB88-vdW single point on a slab, with a search for lower electronic states, 2 runs (64 to 75 atoms): 23 to 44 s each on 16 vCPUs (AMD EPYC).", "RPBE single point on a slab, with a search for lower electronic states, 2 runs (64 to 75 atoms): 12 to 29 s each on 16 vCPUs (AMD EPYC).", "rev-vdW-DF2 force constants of an adsorbate by finite differences in the DFT code, 2 runs (75 atoms): 475 to 515 s each on 16 vCPUs (AMD EPYC)."]}